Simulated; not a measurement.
{"formula": "Ba3Sc2PuO9", "space_group": "P-3m1", "property": "magnetic ordering temperature, exchange couplings and magnons", "method": {"name": "r²SCAN+U (U = 1 eV on Pu) fit to collinear orders' energies, with a classical Monte Carlo", "program": "The DFT code and UppASD 6.0.2", "known_error": "Our tests had too few crystals with such spins to give its error."}, "notes": ["These values belong to the calculated collinear order, which may well not be the real one, and another order would have others.", "The couplings are from the energies of collinear orders, with the relaxed crystal held. 6 runs were made, in cells of up to 30 atoms. The k-meshes have 24 to 36 points.", "The Curie–Weiss temperature is much rougher than an ordering temperature, and can have the wrong sign where couplings compete.", "With the same couplings, quantum spins S would have mean-field and Curie–Weiss temperatures (S + 1)/S times as large as these classical ones.", "With a U the couplings and magnons may still be too strong. Classical spins order too low, which can hide that in the temperature.", "The remaining notes are on the crystal's structure and ground state.", "With spin–orbit coupling a gap in r²SCAN+U is usually too narrow, so it needn't be nearer the real one than the gap without.", "r²SCAN+U can choose the wrong magnetic order, or give one to a crystal that really has none."], "caution": "The crystal's structure or ground state is in some doubt; see the notes after the results.", "structure": {"cell": {"a": 5.917, "c": 7.321}, "sites": [["Ba", "1a", 0, 0, 0], ["Ba", "2d", "1/3", "2/3", 0.3176], ["Sc", "2d", "1/3", "2/3", 0.8489], ["Pu", "1b", 0, 0, 0.5], ["O", "3e", 0.5, 0, 0], ["O", "6i", 0.1638, 0.8362, 0.6638]], "relaxed_in": "r²SCAN+U (U = 1 eV on Pu)", "starting_structure": "a calculated one from the Alexandria database"}, "values": {"curie_temperature_K": null}, "ground_state": {"method": "r²SCAN+U", "program": "dft", "energy_above_hull_meV_per_atom": 0, "magnetic_order": "ferromagnetic", "kind_of_order_is_decided_in_this_method": false}, "notes_on_the_results": {"notes": ["Because of the f moments of Pu, none of the figures below is given as a value.", "They are fitted to E = −Σ J e·e over pairs of unit vectors, so a positive J favours parallel spins. There are 2 couplings, out to 7.3 Å, which take in those of longer bonds. The fit misses the energies by 0.03 meV per spin, where those energies span 1.2 meV per spin. So large a misfit could hide weak couplings that matter, so the results are rough. The spins are Pu 2.0 μB, by the orders' net moments. Spin–orbit coupling is left out, and the functional describes the f moments of Pu badly, so what follows may be far from the truth. One of the orders lies 0.12 meV per spin below the calculated order.", "The chief couplings in meV, each with the first atom's number of such neighbours: Pu–Pu +0.27 (6 at 5.92 Å), −0.06 (2 at 7.32 Å).", "All of one atom's couplings add up to: Pu +1.53 meV.", "Cooled in UppASD, the model ends in another collinear order, 0.12 meV per spin below this order. That gain is 13.5% of the cooled state's energy. In that state the Pu–Pu pairs at 7.32 Å that are parallel in this order have a mean cosine of −1.00.", "In a classical Monte Carlo (UppASD) the cooled state orders at 4.6 K, against 6.8 K in mean field. That state isn't the collinear order that was calculated. The Curie–Weiss temperature is +5.9 K for these classical spins.", "The remaining notes are on the crystal's structure and ground state.", "The ground state's moments on plutonium are the spins alone, without the orbital moments that spin–orbit coupling brings. The real moments on plutonium, and their order, may be quite different, or they may vanish.", "The magnetic order is undecided, since the lowest states are too close to rank with confidence."]}, "run_times": {"this_property": ["r²SCAN+U single point, 4 runs (30 atoms, 24 k-points, spin-polarised): 17 to 33 s each on 16 vCPUs (Intel Xeon), summing to 1.8 min.", "r²SCAN+U single point, 2 runs (30 atoms, 36 k-points, spin-polarised): 44 to 64 s each on 4 vCPUs (Intel Xeon).", "UppASD, classical Heisenberg Monte Carlo temperature scan with the model's ground state (1 spin and 4 couplings per cell, supercells of some thousands of spins): 21 s on 16 vCPUs (AMD EPYC).", "Together these used 41 vCPU-minutes."]}}